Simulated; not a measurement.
{"formula": "TaMo2O8", "space_group": "Cm", "property": "piezoelectric response", "method": {"name": "r²SCAN+U (U = 2.7 eV on Mo), from the Berry phases and stresses of strained cells, the Born charges and the vibrations at Γ, at 0 K, with those charges from Berry phases, and with the electronic permittivity in HSE06, in its magnetic order", "program": "dft", "known_error": "In our tests of r²SCAN on three crystals like wurtzite, d₃₃ was 2 to 20% from the measured one, and a soft crystal's coefficients, or those whose electrons' and atoms' parts largely cancel, can be much further off; none of those tests was on a magnet."}, "notes": ["The coefficients are the independent ones of one domain, in Voigt's notation, with x along a and y in the plane of a and b. e is for a held strain, and d for a free crystal.", "The values leave out spin–orbit coupling.", "The remaining notes are on the crystal's structure and ground state.", "The gap in r²SCAN+U may be too narrow, but a U on Mo or W can also open a gap in a crystal that is really a metal.", "r²SCAN+U can choose the wrong magnetic order, or give one to a crystal that really has none.", "A U can give moments to a compound with one d electron that really has none, as it does the metal SrVO₃, and VO₂, whose ions really pair."], "caution": "Some of these results are doubtful; see the notes after them.", "structure": {"cell": {"a": 9.423, "b": 5.896, "c": 6.397, "beta": 96.24}, "sites": [["Ta", "2a", 0, 0, 0], ["Mo", "2a", 0.3617, 0, 0.3067], ["Mo", "2a", 0.6281, 0, 0.7107], ["O", "2a", 0.175, 0, 0.2404], ["O", "2a", 0.4055, 0, 0.5822], ["O", "2a", 0.6746, 0, 0.463], ["O", "2a", 0.8196, 0, 0.8572], ["O", "4b", 0.0837, 0.2287, 0.8494], ["O", "4b", 0.4309, 0.2476, 0.1986]], "relaxed_in": "r²SCAN+U (U = 2.7 eV on Mo)", "starting_structure": "a calculated one from the Alexandria database"}, "values": {"largest_longitudinal_e_C_per_m2": 0.81, "largest_longitudinal_d_pC_per_N": 11.4, "largest_shear_d_pC_per_N": 15.2, "size_of_hydrostatic_d_pC_per_N": null, "largest_longitudinal_g_mV_m_per_N": 132, "largest_thickness_coupling_k2_percent": 4.2, "largest_shear_thickness_coupling_k2_percent": 6.6, "largest_clamped_film_e31f_C_per_m2": 0.68, "largest_harvesting_figure_GPa": 4.8, "e_C_per_m2": {"e11": -0.55, "e12": 0.6, "e13": -0.21, "e15": -0.5, "e24": -0.24, "e26": 0.08, "e31": 0.06, "e32": -0.44, "e33": -0.22, "e35": -0.06}, "d_pC_per_N": {"d11": -3.7, "d12": 6.3, "d13": -0.2, "d15": -6.1, "d24": -14.9, "d26": 2.8, "d31": 3.8, "d32": -4.3, "d33": -11.1, "d35": 0.5}, "elastic_constants_GPa": {"C11": 145, "C12": 42.4, "C13": 30.5, "C22": 115, "C23": 9.8, "C33": 28.0, "C44": 16.4, "C55": 48.1, "C66": 36.2, "C15": 45.1, "C25": -5.5, "C35": 25.0, "C46": 1.5}}, "ground_state": {"method": "r²SCAN+U", "program": "dft", "energy_above_hull_meV_per_atom": 44, "magnetic_order": "antiferromagnetic"}, "notes_on_the_results": {"notes": ["Perturbation theory here doesn't take r²SCAN with spin, so the electronic permittivity, on which k² and g rest in part, is HSE06's. The field's k-mesh was a little too coarse. So HSE06's response is corrected by half of the change that PBEsol+U shows from that mesh to a converged one, since HSE06's electronic permittivity changed by about that share in our tests. Uncorrected, the mean electronic permittivity is 4.07. In our tests HSE06's electronic permittivity was 5% below the measured one in MnO, and 7 to 25% below PBEsol+U's in four oxides.", "The longitudinal e is largest in size along (x, y, z) = (0.88, 0.00, 0.47), at −0.81 C/m². Of that, +0.21 comes from the electrons with the atoms held, and −1.02 from the atoms' shifts, to which the vibration at 718 cm⁻¹ (95% O, by kinetic energy) gives −0.65.", "A plate's most nearly longitudinal thickness vibration has a coupling k² of up to 4.2%, with the plate's normal along (x, y, z) = (−0.56, 0.00, 0.83). Along it, the static permittivity with the cell held is 8.6, and the stiffness against stretching is 24 GPa. A shear thickness vibration's k² is up to 6.6%, with the normal along (x, y, z) = (−0.76, 0.46, 0.46). Its motion is along (x, y, z) = (0.49, 0.70, 0.52), with an e of 0.50 C/m² in size and a stiffness at zero field of 33.4 GPa. The static permittivity along that normal is 11.9.", "In a film that its substrate holds in the plane, the transverse coefficient e₃₁,f, which is the charge on its faces for a stretch in the plane, is up to 0.68 C/m² in size, with the film's normal along (x, y, z) = (−0.88, 0.00, 0.48). With that normal, e₃₁,f is −0.68 C/m² for a stretch along (x, y, z) = (0.00, 1.00, 0.00), against −0.09 for one across that. Of the −0.68, −0.10 comes from the electrons with the atoms held, and −0.58 from the atoms' shifts, to which the vibration at 216 cm⁻¹ (39% O, 35% Mo and 26% Ta, by kinetic energy) gives −0.34. The harvesting figure e₃₁,f²/ε is up to 4.8 GPa, with the normal along (x, y, z) = (−0.75, 0.00, 0.66), where e₃₁,f is 0.66 C/m² in size and the film's relative permittivity is 10.1.", "In size, the largest longitudinal d is 11.4 pC/N, along (x, y, z) = (−0.08, 0.51, 0.85). The largest voltage coefficient g of a plate with electrodes on its faces, which is d over the free crystal's permittivity, both along its normal, is 132 mV m/N, along c, which is (x, y, z) = (−0.11, 0.00, 0.99). The largest shear coefficient of any cut is 15.2 pC/N in size, with the field along b, and the shear in a plane that contains the field. The hydrostatic coefficient is too unsure to count as a result, since a small error in the forces would change it by more than a quarter.", "Those oversensitive figures came out as follows: the hydrostatic coefficient 11.8 pC/N.", "The lowest vibration at Γ, at 26 cm⁻¹, is too near zero to tell whether the crystal would distort.", "For comparison, the crystal was relaxed again and calculated wholly in PBEsol, with a U of 4.38 eV on Mo. Its volume there is 2.8% larger. That gives a largest longitudinal e of 0.90 C/m² and d of 9.0 pC/N. That relaxation, and any run in PBEsol with phonons or Berry phases, count in this record's times, but not in its values."]}, "run_times": {"this_property": ["r²SCAN+U finite-difference Γ-point phonons with their ground state (22 atoms, 48 k-points, spin-polarised): 29 min on 16 vCPUs (AMD EPYC).", "r²SCAN+U single point with Berry-phase polarisation, 50 runs (22 atoms, spin-polarised): from 76 s (75 k-points) to 3.7 min (144 k-points) on 16 vCPUs (AMD EPYC), summing to 1.8 h.", "HSE06 single point (22 atoms, 18 k-points, spin-polarised): 3.6 min on 16 vCPUs (AMD EPYC).", "HSE06 DFPT permittivity and Born charges with their ground state (22 atoms, 18 k-points, spin-polarised): 23 min on 32 vCPUs (AMD EPYC).", "PBEsol+U single point, 6 runs (22 atoms, spin-polarised): from 9 s (18 k-points, light settings) to 20 s (24 k-points) on 4 vCPUs (AMD EPYC), summing to 83 s.", "PBEsol+U single point, 2 runs (22 atoms, 120 k-points, spin-polarised): 21 to 26 s each on 16 vCPUs (AMD EPYC).", "PBEsol+U search for the lowest filling of the orbitals, 3 runs (22 atoms, 8 k-points, spin-polarised, light settings): 6 to 41 s each on 4 vCPUs (AMD EPYC), summing to 55 s.", "PBEsol+U single point with band energies, 4 runs (22 atoms, 120 k-points, spin-polarised): from 23 s (bands at 29 k-points) to 48 s (bands at 85 k-points) on 16 vCPUs (AMD EPYC), summing to 2.3 min.", "PBEsol+U DFPT permittivity and Born charges with their ground state (22 atoms, 18 k-points, spin-polarised): 2.3 min on 16 vCPUs (AMD EPYC).", "PBEsol+U DFPT permittivity and Born charges with their ground state (22 atoms, 48 k-points, 360-point k-mesh for the field's response in a reduced basis, spin-polarised): 8.7 min on 32 vCPUs (AMD EPYC).", "PBEsol+U relaxation (22 atoms, 24 k-points, spin-polarised, 9 steps): 30 s on 16 vCPUs (AMD EPYC).", "PBEsol+U DFPT Γ-point phonons, permittivity and Born charges with their ground state (22 atoms, 48 k-points, 288-point k-mesh for the field's response in a reduced basis, spin-polarised): 52 min on 16 vCPUs (AMD EPYC).", "PBEsol+U single point with Berry-phase polarisation, 9 runs (22 atoms, 120 k-points, spin-polarised): 89 s to 2.9 min each on 16 vCPUs (AMD EPYC), summing to 20 min.", "Together these used 75 vCPU-hours."]}}